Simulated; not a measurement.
{"formula": "BaMgBe2(BO3)2F2", "space_group": "P-3c1", "property": "relaxed structure and formation energy", "method": {"name": "r²SCAN", "program": "dft", "known_error": "On oxides and halides in our tests, it missed measured formation enthalpies by 0.07 eV per atom and volumes by 1% on average. Its competing phases and elements may have used any of our builds. Put on one zero, their energies agreed within 0.13 meV per atom in nine of ten, but about one magnetic run in fifty ended in another state."}, "notes": ["A learned potential took the relaxation's first steps, and DFT finished it. No distortion of lower symmetry was looked for, except any that an order of spins or orbitals brings, so the crystal may be unstable against one.", "The hull is built from a list of measured and predicted phases of these elements, in the same method. Most of those were relaxed by a learned potential and then loosely by DFT, which in a few left the potential's cell as it was.", "Our list of phases has no other structure of this formula, so none was compared.", "The gap in r²SCAN is typically 20 to 30% too narrow, by our tests."], "structure": {"cell": {"a": 4.589, "c": 15.375}, "sites": [["Ba", "2a", 0, 0, 0.25], ["Mg", "2b", 0, 0, 0], ["Be", "4d", "1/3", "2/3", 0.1118], ["B", "4d", "1/3", "2/3", 0.4144], ["O", "12g", 0.0265, 0.3733, 0.4147], ["F", "4d", "1/3", "2/3", 0.217]], "relaxed_in": "r²SCAN", "before_relaxation": {"source": "a calculated one from the Open Quantum Materials Database", "space_group": "P-3c1", "cell": {"a": 4.58, "c": 15.13}, "sites": [["Ba", "2a", 0, 0, 0.25], ["Mg", "2b", 0, 0, 0], ["Be", "4d", "1/3", "2/3", 0.1121], ["B", "4d", "1/3", "2/3", 0.4143], ["O", "12g", 0.0259, 0.3712, 0.4145], ["F", "4d", "1/3", "2/3", 0.2194]]}}, "values": {"formation_energy_eV_per_atom": -3.168, "energy_above_hull_meV_per_atom": 0, "cohesive_energy_eV_per_atom": 6.21, "band_gap_eV": 7.18, "gap_is_direct": true, "least_direct_gap_eV": 7.18, "density_g_per_cm3": 3.97, "volume_Å3_per_atom": 10.01, "magnetic_order": "none", "dimensions_of_bonding": 3, "is_polar": false, "nearest_neighbours_Å": {"B–O": 1.38, "Be–F": 1.62, "Mg–O": 2.11, "Ba–F": 2.7}, "neighbours": {"Ba": "6 F at 2.70 Å and 6 O at 3.03 Å", "Mg": "6 O at 2.11 Å [MgO₆ octahedron, angles 86 to 94°]", "Be": "1 F at 1.62 Å and 3 O at 1.62 Å [BeFO₃ tetrahedron, angles 105 to 114°]", "B": "3 O at 1.38 Å", "O": "1 B at 1.38 Å, 1 Be at 1.62 Å, 1 Mg at 2.11 Å and 1 Ba at 3.03 Å", "F": "1 Be at 1.62 Å and 3 Ba at 2.70 Å"}, "shortest_distances_of_other_pairs_Å": {"Mg–Be": 3.16, "Ba–Be": 3.4, "Ba–Mg": 3.84}, "lowest_mixture_of_other_formulas": [{"formula": "Ba3B6O11F2", "space_group": "P2_1", "share_of_atoms": 0.419, "formation_energy_eV_per_atom": -3.041, "structure_is_from": "the Materials Project"}, {"formula": "BeO", "space_group": "P6_3mc", "share_of_atoms": 0.267, "formation_energy_eV_per_atom": -2.978, "structure_is_from": "the Materials Project"}, {"formula": "Mg3(BO3)F3", "space_group": "P6_3/m", "share_of_atoms": 0.191, "formation_energy_eV_per_atom": -3.343, "structure_is_from": "the Materials Project"}, {"formula": "Ba2Mg3F10", "space_group": "C2/m", "share_of_atoms": 0.071, "formation_energy_eV_per_atom": -3.988, "structure_is_from": "the Materials Project"}, {"formula": "BaBe2(BO3)2", "space_group": "Fddd", "share_of_atoms": 0.052, "formation_energy_eV_per_atom": -2.952, "structure_is_from": "the Materials Project"}], "energy_above_that_mixture_meV_per_atom": -23}, "notes_on_the_results": {"notes": ["Through its 6 O and 6 F, Ba shares faces with 2 Mg, edges with 6 Ba and 6 Be, and corners with 6 B. Through its 6 O, Mg shares faces with 2 Ba, and corners with 6 Be and 6 B. Through its 3 O and 1 F, Be shares edges with 3 Ba, and corners with 3 Mg and 3 B. Through its 3 O, B shares corners with 3 Ba, 3 Mg and 3 Be.", "The formation energy is relative to bcc Ba, hcp Mg, hcp Be, α-rhombohedral B, O₂ molecules and F₂ molecules.", "No moments survive from a start with parallel spins.", "The band gap is direct, at Γ."]}, "run_times": {"relaxation_and_ground_state": ["The learned potential PET-MAD, first guess at the structure, which DFT may not use (28 atoms): 13 s on 4 vCPUs (AMD EPYC).", "r²SCAN single point (28 atoms, 36 k-points, spin-polarised): 14 s on 4 vCPUs (AMD EPYC).", "r²SCAN single point (28 atoms, 192 k-points): 7 s on 16 vCPUs (AMD EPYC).", "r²SCAN relaxation (28 atoms, 36 k-points, 5 steps): 8 s on 16 vCPUs (AMD EPYC).", "r²SCAN single point with band energies (28 atoms, 36 k-points, bands at 50 k-points): 7 s on 16 vCPUs (AMD EPYC).", "r²SCAN single point with band energies (28 atoms, 36 k-points, bands at 8 k-points): 10 s on 4 vCPUs (AMD EPYC).", "Together these used 8.3 vCPU-minutes."]}}